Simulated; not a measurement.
{"material": "amorphous Y₀.₇Ti₀.₃O₁.₄₁N₀.₁₆ on GaN", "family": "amorphous insulators on GaN and silicon carbide", "design": {"channel": "GaN", "host": "Y", "guest": "Ti", "share": 0.3, "nitrogen": 0.1}, "what": "one periodic stack of amorphous Y₀.₇Ti₀.₃O₁.₄₁N₀.₁₆ and GaN(0001), with two interfaces", "formula": "Ga120Ti12Y29H18N127O66", "method": "Quenched from the melt with the learned potential PET-MAD, and partly relaxed in r²SCAN with the channel's inner planes held. The barriers use this stack's line-up, HSE06 edges for the channel, and dielectric-dependent PBE0 edges for the vibrating glass. The channel is two mirrored halves, whose backs are capped with hydrogen and face each other across a gap.", "check_against_measurements": {"summary": "Barriers for holes were compared with 18 photoemission values from three groups, mostly of simple oxides on GaN. A change of insulator within one group's values was 0.63 eV off, against 1.03 eV for predicting no change, but among the metal oxides alone it was hardly better than predicting no change. Barriers for electrons failed the same check (1.6 eV off, no better than no change), and oxynitrides, the interface's own dipole and the other properties are unchecked.", "properties": {"barrier for holes": {"bar": "missed, with an error in a change of 0.63 eV, where 0.5 was allowed and predicting no change gives 1.03", "least_change_taken_as_resolved": "0.65 eV"}}, "failed": {"barrier for electrons": "an error in a change of 1.63 eV, against a bar of 0.50 and 1.60 for predicting no change"}}, "known_limit": "Against 12 measured cases on GaN and SiC, ten of this method's conduction edges were within about 0.8 eV, as often high as low. MgO's was about 3 eV too low, and that of an oxide of Al and Ti 1.5 eV too high. So a change in the barrier for electrons between insulators was no better than predicting none.", "caveats": ["By our own rule, a cell is partly crystallised if its cations' strongest Bragg peak is over half a perfect crystal's. Glassy ones have 0.15 to 0.4 of it, and some lie between.", "The hybrid's gaps of these glasses can miss those of real films by about 2 eV either way. Silica's is 9.9 eV against a measured 8.9 (Afanas'ev and Stesmans, 2000), and MgO's barriers on GaN are 2.3 eV for holes and 0.1 for electrons, against a measured 1.2 and 2.8 (Supardan and colleagues, 2019)."], "quench_ps": 13.8, "partly_crystallised": false, "strongest_bragg_peak_of_the_cations": 0.317, "barriers_ev": {"electrons": 1.303, "holes": 0.399}, "r2scan_gap_at_one_k_point_ev": 1.559, "largest_force_left_ev_angstrom": 0.173, "structure_from_learned_potential": {"lattice_angstrom": [[9.567, 5.524, 0.0], [-9.567, 5.524, 0.0], [0.0, 0.0, 45.656]], "sites_fractional": [["Ga", 0.9897, 0.5057, 0.6169], ["Ga", 0.1639, 0.8312, 0.6168], ["Ga", 0.9948, 0.9996, 0.6046], ["Ga", 0.1629, 0.3448, 0.6138], ["Ga", 0.3335, 0.6692, 0.6154], ["Ga", 0.3201, 0.1611, 0.6144], ["Ga", 0.4945, 0.5006, 0.6071], ["Ga", 0.6559, 0.8355, 0.6139], ["Ga", 0.4902, 0.9984, 0.6161], ["Ga", 0.6544, 0.3303, 0.6189], ["Ga", 0.8298, 0.6736, 0.6168], ["Ga", 0.8391, 0.1741, 0.6156], ["N", 0.1617, 0.6648, 0.6013], ["N", 0.3266, 0.9985, 0.6007], ["N", 0.159, 0.1725, 0.5997], ["N", 0.3294, 0.5011, 0.5984], ["N", 0.4962, 0.8394, 0.5993], ["N", 0.489, 0.3292, 0.6004], ["N", 0.6629, 0.6705, 0.601], ["N", 0.8285, 0.0024, 0.5998], ["N", 0.6648, 0.1671, 0.6033], ["N", 0.8209, 0.5022, 0.6021], ["N", 0.998, 0.8332, 0.6007], ["N", 0.9958, 0.3416, 0.6006], ["Ga", 0.1658, 0.6656, 0.5586], ["Ga", 0.3326, 0.9987, 0.558], ["Ga", 0.1685, 0.1699, 0.5564], ["Ga", 0.3315, 0.5006, 0.5561], ["Ga", 0.4988, 0.8343, 0.5575], ["Ga", 0.4998, 0.3313, 0.5573], ["Ga", 0.6683, 0.6686, 0.5571], ["Ga", 0.8304, 0.0009, 0.5564], ["Ga", 0.666, 0.1664, 0.5592], ["Ga", 0.8316, 0.4995, 0.559], ["Ga", 0.0005, 0.8304, 0.5569], ["Ga", 0.9989, 0.3349, 0.5579], ["N", 0.0, 0.5, 0.5436], ["N", 0.1667, 0.8333, 0.5436], ["N", 0.0, 0.0, 0.5436], ["N", 0.1667, 0.3333, 0.5436], ["N", 0.3333, 0.6667, 0.5436], ["N", 0.3333, 0.1667, 0.5436], ["N", 0.5, 0.5, 0.5436], ["N", 0.6667, 0.8333, 0.5436], ["N", 0.5, 0.0, 0.5436], ["N", 0.6667, 0.3333, 0.5436], ["N", 0.8333, 0.6667, 0.5436], ["N", 0.8333, 0.1667, 0.5436], ["Ga", 0.0, 0.5, 0.5008], ["Ga", 0.1667, 0.8333, 0.5008], ["Ga", 0.0, 0.0, 0.5008], ["Ga", 0.1667, 0.3333, 0.5008], ["Ga", 0.3333, 0.6667, 0.5008], ["Ga", 0.3333, 0.1667, 0.5008], ["Ga", 0.5, 0.5, 0.5008], ["Ga", 0.6667, 0.8333, 0.5008], ["Ga", 0.5, 0.0, 0.5008], ["Ga", 0.6667, 0.3333, 0.5008], ["Ga", 0.8333, 0.6667, 0.5008], ["Ga", 0.8333, 0.1667, 0.5008], ["N", 0.1667, 0.6667, 0.4868], ["N", 0.3333, 1.0, 0.4868], ["N", 0.1667, 0.1667, 0.4868], ["N", 0.3333, 0.5, 0.4868], ["N", 0.5, 0.8333, 0.4868], ["N", 0.5, 0.3333, 0.4868], ["N", 0.6667, 0.6667, 0.4868], ["N", 0.8333, 1.0, 0.4868], ["N", 0.6667, 0.1667, 0.4868], ["N", 0.8333, 0.5, 0.4868], ["N", 0.0, 0.8333, 0.4868], ["N", 1.0, 0.3333, 0.4868], ["Ga", 0.1667, 0.6667, 0.4439], ["Ga", 0.3333, 1.0, 0.4439], ["Ga", 0.1667, 0.1667, 0.4439], ["Ga", 0.3333, 0.5, 0.4439], ["Ga", 0.5, 0.8333, 0.4439], ["Ga", 0.5, 0.3333, 0.4439], ["Ga", 0.6667, 0.6667, 0.4439], ["Ga", 0.8333, 1.0, 0.4439], ["Ga", 0.6667, 0.1667, 0.4439], ["Ga", 0.8333, 0.5, 0.4439], ["Ga", 0.0, 0.8333, 0.4439], ["Ga", 1.0, 0.3333, 0.4439], ["N", 0.0, 0.5, 0.4299], ["N", 0.1667, 0.8333, 0.4299], ["N", 0.0, 0.0, 0.4299], ["N", 0.1667, 0.3333, 0.4299], ["N", 0.3333, 0.6667, 0.4299], ["N", 0.3333, 0.1667, 0.4299], ["N", 0.5, 0.5, 0.4299], ["N", 0.6667, 0.8333, 0.4299], ["N", 0.5, 0.0, 0.4299], ["N", 0.6667, 0.3333, 0.4299], ["N", 0.8333, 0.6667, 0.4299], ["N", 0.8333, 0.1667, 0.4299], ["Ga", 0.0, 0.5, 0.387], ["Ga", 0.1667, 0.8333, 0.387], ["Ga", 0.0, 0.0, 0.387], ["Ga", 0.1667, 0.3333, 0.387], ["Ga", 0.3333, 0.6667, 0.387], ["Ga", 0.3333, 0.1667, 0.387], ["Ga", 0.5, 0.5, 0.387], ["Ga", 0.6667, 0.8333, 0.387], ["Ga", 0.5, 0.0, 0.387], ["Ga", 0.6667, 0.3333, 0.387], ["Ga", 0.8333, 0.6667, 0.387], ["Ga", 0.8333, 0.1667, 0.387], ["N", 0.1667, 0.6667, 0.373], ["N", 0.3333, 1.0, 0.373], ["N", 0.1667, 0.1667, 0.373], ["N", 0.3333, 0.5, 0.373], ["N", 0.5, 0.8333, 0.373], ["N", 0.5, 0.3333, 0.373], ["N", 0.6667, 0.6667, 0.373], ["N", 0.8333, 1.0, 0.373], ["N", 0.6667, 0.1667, 0.373], ["N", 0.8333, 0.5, 0.373], ["N", 0.0, 0.8333, 0.373], ["N", 1.0, 0.3333, 0.373], ["H", 0.3333, 1.0, 0.3506], ["H", 0.1667, 0.1667, 0.3506], ["H", 0.3333, 0.5, 0.3506], ["H", 0.5, 0.8333, 0.3506], ["H", 0.6667, 0.6667, 0.3506], ["H", 0.6667, 0.1667, 0.3506], ["H", 0.8333, 0.5, 0.3506], ["H", 0.0, 0.8333, 0.3506], ["H", 1.0, 0.3333, 0.3506], ["Ga", 0.0066, 0.4993, 0.9992], ["Ga", 0.1631, 0.8329, 0.9973], ["Ga", 0.0074, 0.0066, 0.0001], ["Ga", 0.1796, 0.335, 0.0018], ["Ga", 0.34, 0.6688, 0.9994], ["Ga", 0.3375, 0.1645, 0.0015], ["Ga", 0.506, 0.5006, 0.0023], ["Ga", 0.6773, 0.8369, 0.9986], ["Ga", 0.5047, 0.0009, 0.9999], ["Ga", 0.6684, 0.3307, 0.0007], ["Ga", 0.8362, 0.6644, 0.9997], ["Ga", 0.8381, 0.169, 0.0008], ["N", 0.1708, 0.6685, 0.0127], ["N", 0.3346, 0.9958, 0.0135], ["N", 0.174, 0.1668, 0.0155], ["N", 0.3404, 0.5045, 0.0149], ["N", 0.5087, 0.8361, 0.0132], ["N", 0.504, 0.3327, 0.015], ["N", 0.6725, 0.6689, 0.0139], ["N", 0.8384, 0.0024, 0.0143], ["N", 0.6699, 0.1664, 0.0145], ["N", 0.837, 0.4982, 0.0136], ["N", 0.9997, 0.8341, 0.0134], ["N", 0.0092, 0.3346, 0.0137], ["Ga", 0.1673, 0.6673, 0.0559], ["Ga", 0.333, 0.9986, 0.0564], ["Ga", 0.1672, 0.1662, 0.0576], ["Ga", 0.3341, 0.5011, 0.0573], ["Ga", 0.5016, 0.8338, 0.0563], ["Ga", 0.5005, 0.333, 0.0574], ["Ga", 0.6681, 0.6678, 0.0568], ["Ga", 0.8337, 0.9999, 0.0568], ["Ga", 0.6668, 0.1663, 0.0571], ["Ga", 0.834, 0.5, 0.0566], ["Ga", 0.0004, 0.8335, 0.0563], ["Ga", 0.0012, 0.3338, 0.0567], ["N", 0.0, 0.5, 0.0709], ["N", 0.1667, 0.8333, 0.0709], ["N", 0.0, 0.0, 0.0709], ["N", 0.1667, 0.3333, 0.0709], ["N", 0.3333, 0.6667, 0.0709], ["N", 0.3333, 0.1667, 0.0709], ["N", 0.5, 0.5, 0.0709], ["N", 0.6667, 0.8333, 0.0709], ["N", 0.5, 0.0, 0.0709], ["N", 0.6667, 0.3333, 0.0709], ["N", 0.8333, 0.6667, 0.0709], ["N", 0.8333, 0.1667, 0.0709], ["Ga", 0.0, 0.5, 0.1138], ["Ga", 0.1667, 0.8333, 0.1138], ["Ga", 0.0, 0.0, 0.1138], ["Ga", 0.1667, 0.3333, 0.1138], ["Ga", 0.3333, 0.6667, 0.1138], ["Ga", 0.3333, 0.1667, 0.1138], ["Ga", 0.5, 0.5, 0.1138], ["Ga", 0.6667, 0.8333, 0.1138], ["Ga", 0.5, 0.0, 0.1138], ["Ga", 0.6667, 0.3333, 0.1138], ["Ga", 0.8333, 0.6667, 0.1138], ["Ga", 0.8333, 0.1667, 0.1138], ["N", 0.1667, 0.6667, 0.1278], ["N", 0.3333, 1.0, 0.1278], ["N", 0.1667, 0.1667, 0.1278], ["N", 0.3333, 0.5, 0.1278], ["N", 0.5, 0.8333, 0.1278], ["N", 0.5, 0.3333, 0.1278], ["N", 0.6667, 0.6667, 0.1278], ["N", 0.8333, 1.0, 0.1278], ["N", 0.6667, 0.1667, 0.1278], ["N", 0.8333, 0.5, 0.1278], ["N", 0.0, 0.8333, 0.1278], ["N", 1.0, 0.3333, 0.1278], ["Ga", 0.1667, 0.6667, 0.1707], ["Ga", 0.3333, 1.0, 0.1707], ["Ga", 0.1667, 0.1667, 0.1707], ["Ga", 0.3333, 0.5, 0.1707], ["Ga", 0.5, 0.8333, 0.1707], ["Ga", 0.5, 0.3333, 0.1707], ["Ga", 0.6667, 0.6667, 0.1707], ["Ga", 0.8333, 1.0, 0.1707], ["Ga", 0.6667, 0.1667, 0.1707], ["Ga", 0.8333, 0.5, 0.1707], ["Ga", 0.0, 0.8333, 0.1707], ["Ga", 1.0, 0.3333, 0.1707], ["N", 0.0, 0.5, 0.1847], ["N", 0.1667, 0.8333, 0.1847], ["N", 0.0, 0.0, 0.1847], ["N", 0.1667, 0.3333, 0.1847], ["N", 0.3333, 0.6667, 0.1847], ["N", 0.3333, 0.1667, 0.1847], ["N", 0.5, 0.5, 0.1847], ["N", 0.6667, 0.8333, 0.1847], ["N", 0.5, 0.0, 0.1847], ["N", 0.6667, 0.3333, 0.1847], ["N", 0.8333, 0.6667, 0.1847], ["N", 0.8333, 0.1667, 0.1847], ["Ga", 0.0, 0.5, 0.2275], ["Ga", 0.1667, 0.8333, 0.2275], ["Ga", 0.0, 0.0, 0.2275], ["Ga", 0.1667, 0.3333, 0.2275], ["Ga", 0.3333, 0.6667, 0.2275], ["Ga", 0.3333, 0.1667, 0.2275], ["Ga", 0.5, 0.5, 0.2275], ["Ga", 0.6667, 0.8333, 0.2275], ["Ga", 0.5, 0.0, 0.2275], ["Ga", 0.6667, 0.3333, 0.2275], ["Ga", 0.8333, 0.6667, 0.2275], ["Ga", 0.8333, 0.1667, 0.2275], ["N", 0.1667, 0.6667, 0.2416], ["N", 0.3333, 1.0, 0.2416], ["N", 0.1667, 0.1667, 0.2416], ["N", 0.3333, 0.5, 0.2416], ["N", 0.5, 0.8333, 0.2416], ["N", 0.5, 0.3333, 0.2416], ["N", 0.6667, 0.6667, 0.2416], ["N", 0.8333, 1.0, 0.2416], ["N", 0.6667, 0.1667, 0.2416], ["N", 0.8333, 0.5, 0.2416], ["N", 0.0, 0.8333, 0.2416], ["N", 1.0, 0.3333, 0.2416], ["H", 0.3333, 1.0, 0.2639], ["H", 0.1667, 0.1667, 0.2639], ["H", 0.3333, 0.5, 0.2639], ["H", 0.5, 0.8333, 0.2639], ["H", 0.6667, 0.6667, 0.2639], ["H", 0.6667, 0.1667, 0.2639], ["H", 0.8333, 0.5, 0.2639], ["H", 0.0, 0.8333, 0.2639], ["H", 1.0, 0.3333, 0.2639], ["Ti", 0.2442, 0.2548, 0.7347], ["O", 0.8339, 0.7077, 0.6573], ["O", 0.0219, 0.0329, 0.9602], ["O", 0.1464, 0.7971, 0.6562], ["O", 0.5977, 0.618, 0.7935], ["Ti", 0.7343, 0.7971, 0.6836], ["Y", 0.8532, 0.3505, 0.8683], ["O", 0.9857, 0.4811, 0.9588], ["O", 0.8331, 0.6449, 0.9582], ["O", 0.2906, 0.0891, 0.7987], ["O", 0.8118, 0.137, 0.8497], ["O", 0.9745, 0.8146, 0.8874], ["Y", 0.691, 0.0165, 0.9302], ["O", 0.7958, 0.155, 0.753], ["O", 0.7114, 0.9387, 0.7081], ["Y", 0.1901, 0.877, 0.8704], ["Y", 0.5634, 0.9188, 0.7471], ["O", 0.2686, 0.96, 0.7068], ["O", 0.4923, 0.303, 0.9121], ["O", 0.4684, 0.9873, 0.6575], ["O", 0.6419, 0.163, 0.9054], ["O", 0.7051, 0.8149, 0.7552], ["Y", 0.3107, 0.8228, 0.9347], ["Y", 0.9044, 0.0205, 0.7398], ["O", 0.6746, 0.672, 0.8958], ["Y", 0.4222, 0.1631, 0.6845], ["O", 0.304, 0.2848, 0.6959], ["Y", 0.6592, 0.3955, 0.8095], ["O", 0.1449, 0.8331, 0.9575], ["O", 0.9378, 0.938, 0.6936], ["O", 0.4151, 0.7509, 0.722], ["Ti", 0.3762, 0.3534, 0.9396], ["Y", 0.9814, 0.1174, 0.8642], ["Y", 0.0396, 0.8118, 0.6948], ["O", 0.0625, 0.221, 0.7172], ["Y", 0.5593, 0.827, 0.8593], ["O", 0.8408, 0.1699, 0.9607], ["Y", 0.2204, 0.5256, 0.8809], ["O", 0.186, 0.2888, 0.836], ["N", 0.1258, 0.038, 0.7495], ["Ti", 0.2729, 0.1824, 0.8318], ["N", 0.6052, 0.3115, 0.6585], ["Ti", 0.7037, 0.824, 0.7978], ["O", 0.7408, 0.561, 0.8481], ["O", 0.6171, 0.2713, 0.8532], ["Ti", 0.8041, 0.7221, 0.867], ["O", 0.6068, 0.1784, 0.7841], ["O", 0.5113, 0.0148, 0.9586], ["Ti", 0.2889, 0.0244, 0.745], ["Ti", 0.7022, 0.2533, 0.7444], ["Ti", 0.5053, 0.1268, 0.8763], ["N", 0.3598, 0.4535, 0.9102], ["Y", 0.0585, 0.583, 0.8108], ["O", 0.3515, 0.9087, 0.7622], ["Y", 0.5096, 0.4556, 0.8738], ["O", 0.1667, 0.354, 0.6541], ["O", 0.8884, 0.9878, 0.7913], ["N", 0.5939, 0.904, 0.8015], ["O", 0.9513, 0.6905, 0.7816], ["O", 0.2159, 0.327, 0.962], ["Ti", 0.9282, 0.5833, 0.7488], ["O", 0.8386, 0.476, 0.9059], ["Y", 0.3707, 0.5056, 0.8107], ["Y", 0.6364, 0.595, 0.7451], ["Y", 0.998, 0.378, 0.687], ["O", 0.4483, 0.357, 0.8266], ["Y", 0.0238, 0.2203, 0.9367], ["O", 0.6692, 0.3242, 0.9592], ["Y", 0.3061, 0.7735, 0.6822], ["O", 0.8781, 0.18, 0.6566], ["O", 0.7129, 0.4361, 0.759], ["O", 0.0309, 0.3065, 0.8926], ["Y", 0.5211, 0.6665, 0.9326], ["O", 0.761, 0.8301, 0.8421], ["N", 0.4224, 0.6024, 0.8539], ["O", 0.7019, 0.839, 0.9575], ["O", 0.582, 0.1166, 0.7183], ["O", 0.9452, 0.4942, 0.6567], ["N", 0.3817, 0.6706, 0.6534], ["O", 0.0034, 0.4829, 0.7638], ["O", 0.3361, 0.1284, 0.8637], ["Y", 0.6726, 0.058, 0.6771], ["O", 0.195, 0.5284, 0.7016], ["Y", 0.0584, 0.9192, 0.7972], ["O", 0.3627, 0.6832, 0.9594], ["Y", 0.7617, 0.5005, 0.6806], ["O", 0.3711, 0.024, 0.9104], ["O", 0.3705, 0.1808, 0.9609], ["Y", 0.9174, 0.8523, 0.9342], ["O", 0.0914, 0.6864, 0.7254], ["O", 0.2571, 0.6072, 0.7946], ["O", 0.0568, 0.5134, 0.8537], ["O", 0.2261, 0.7246, 0.8936], ["O", 0.3986, 0.2096, 0.737], ["Ti", 0.8343, 0.4827, 0.9435], ["Y", 0.371, 0.5172, 0.6834], ["O", 0.3217, 0.4262, 0.7518], ["Y", 0.7837, 0.1542, 0.8034], ["O", 0.0882, 0.0156, 0.8402], ["Y", 0.0961, 0.1495, 0.6731], ["O", 0.8878, 0.0222, 0.9086], ["O", 0.8435, 0.3748, 0.8167], ["O", 0.251, 0.109, 0.6519], ["O", 0.687, 0.8753, 0.6531], ["O", 0.8418, 0.6539, 0.7207], ["N", 0.605, 0.6205, 0.6961], ["O", 0.5097, 0.4967, 0.9616], ["Ti", 0.4984, 0.1698, 0.9367], ["O", 0.4579, 0.9667, 0.855], ["Y", 0.404, 0.9666, 0.8073], ["Y", 0.2276, 0.5995, 0.7473], ["O", 0.5284, 0.8374, 0.9067], ["O", 0.8221, 0.3757, 0.7138], ["O", 0.1777, 0.8205, 0.8238]]}, "structure_after_r2scan": {"lattice_angstrom": [[9.567, 5.524, 0.0], [-9.567, 5.524, 0.0], [0.0, 0.0, 45.656]], "sites_fractional": [["Ga", 0.9897, 0.5038, 0.6172], ["Ga", 0.1642, 0.8297, 0.6167], ["Ga", 0.9956, 0.9988, 0.6056], ["Ga", 0.1639, 0.3456, 0.6155], ["Ga", 0.3343, 0.6658, 0.6157], ["Ga", 0.3212, 0.1605, 0.615], ["Ga", 0.4942, 0.5009, 0.6093], ["Ga", 0.6567, 0.8348, 0.6147], ["Ga", 0.4943, 0.9997, 0.6157], ["Ga", 0.6534, 0.328, 0.6184], ["Ga", 0.8298, 0.6718, 0.6172], ["Ga", 0.8411, 0.1727, 0.6158], ["N", 0.1622, 0.6631, 0.6013], ["N", 0.3281, 0.9981, 0.6008], ["N", 0.1595, 0.1727, 0.6004], ["N", 0.3289, 0.4988, 0.5987], ["N", 0.4965, 0.8376, 0.5995], ["N", 0.4885, 0.3294, 0.6006], ["N", 0.6633, 0.6698, 0.6014], ["N", 0.8292, 0.0012, 0.5998], ["N", 0.6674, 0.1668, 0.6027], ["N", 0.8218, 0.5014, 0.602], ["N", 0.9982, 0.8322, 0.6008], ["N", 0.9976, 0.3412, 0.6009], ["Ga", 0.1658, 0.6652, 0.5588], ["Ga", 0.3329, 0.9988, 0.5582], ["Ga", 0.1684, 0.1702, 0.5571], ["Ga", 0.3317, 0.5001, 0.5567], ["Ga", 0.4989, 0.8341, 0.5577], ["Ga", 0.4994, 0.332, 0.5577], ["Ga", 0.6678, 0.6681, 0.5577], ["Ga", 0.8306, 0.0007, 0.5568], ["Ga", 0.6666, 0.1665, 0.5592], ["Ga", 0.8317, 0.4995, 0.5592], ["Ga", 0.0004, 0.8304, 0.5573], ["Ga", 0.9997, 0.3351, 0.5583], ["N", 0.0, 0.5, 0.5436], ["N", 0.1667, 0.8333, 0.5436], ["N", 0.0, 0.0, 0.5436], ["N", 0.1667, 0.3333, 0.5436], ["N", 0.3333, 0.6667, 0.5436], ["N", 0.3333, 0.1667, 0.5436], ["N", 0.5, 0.5, 0.5436], ["N", 0.6667, 0.8333, 0.5436], ["N", 0.5, 0.0, 0.5436], ["N", 0.6667, 0.3333, 0.5436], ["N", 0.8333, 0.6667, 0.5436], ["N", 0.8333, 0.1667, 0.5436], ["Ga", 0.0, 0.5, 0.5008], ["Ga", 0.1667, 0.8333, 0.5008], ["Ga", 0.0, 0.0, 0.5008], ["Ga", 0.1667, 0.3333, 0.5008], ["Ga", 0.3333, 0.6667, 0.5008], ["Ga", 0.3333, 0.1667, 0.5008], ["Ga", 0.5, 0.5, 0.5008], ["Ga", 0.6667, 0.8333, 0.5008], ["Ga", 0.5, 0.0, 0.5008], ["Ga", 0.6667, 0.3333, 0.5008], ["Ga", 0.8333, 0.6667, 0.5008], ["Ga", 0.8333, 0.1667, 0.5008], ["N", 0.1667, 0.6667, 0.4868], ["N", 0.3333, 1.0, 0.4868], ["N", 0.1667, 0.1667, 0.4868], ["N", 0.3333, 0.5, 0.4868], ["N", 0.5, 0.8333, 0.4868], ["N", 0.5, 0.3333, 0.4868], ["N", 0.6667, 0.6667, 0.4868], ["N", 0.8333, 1.0, 0.4868], ["N", 0.6667, 0.1667, 0.4868], ["N", 0.8333, 0.5, 0.4868], ["N", 0.0, 0.8333, 0.4868], ["N", 1.0, 0.3333, 0.4868], ["Ga", 0.1667, 0.6667, 0.4439], ["Ga", 0.3333, 1.0, 0.4439], ["Ga", 0.1667, 0.1667, 0.4439], ["Ga", 0.3333, 0.5, 0.4439], ["Ga", 0.5, 0.8333, 0.4439], ["Ga", 0.5, 0.3333, 0.4439], ["Ga", 0.6667, 0.6667, 0.4439], ["Ga", 0.8333, 1.0, 0.4439], ["Ga", 0.6667, 0.1667, 0.4439], ["Ga", 0.8333, 0.5, 0.4439], ["Ga", 0.0, 0.8333, 0.4439], ["Ga", 1.0, 0.3333, 0.4439], ["N", 0.0, 0.5, 0.4299], ["N", 0.1667, 0.8333, 0.4299], ["N", 0.0, 0.0, 0.4299], ["N", 0.1667, 0.3333, 0.4299], ["N", 0.3333, 0.6667, 0.4299], ["N", 0.3333, 0.1667, 0.4299], ["N", 0.5, 0.5, 0.4299], ["N", 0.6667, 0.8333, 0.4299], ["N", 0.5, 0.0, 0.4299], ["N", 0.6667, 0.3333, 0.4299], ["N", 0.8333, 0.6667, 0.4299], ["N", 0.8333, 0.1667, 0.4299], ["Ga", 0.0, 0.5, 0.387], ["Ga", 0.1667, 0.8333, 0.387], ["Ga", 0.0, 0.0, 0.387], ["Ga", 0.1667, 0.3333, 0.387], ["Ga", 0.3333, 0.6667, 0.387], ["Ga", 0.3333, 0.1667, 0.387], ["Ga", 0.5, 0.5, 0.387], ["Ga", 0.6667, 0.8333, 0.387], ["Ga", 0.5, 0.0, 0.387], ["Ga", 0.6667, 0.3333, 0.387], ["Ga", 0.8333, 0.6667, 0.387], ["Ga", 0.8333, 0.1667, 0.387], ["N", 0.1667, 0.6667, 0.373], ["N", 0.3333, 1.0, 0.373], ["N", 0.1667, 0.1667, 0.373], ["N", 0.3333, 0.5, 0.373], ["N", 0.5, 0.8333, 0.373], ["N", 0.5, 0.3333, 0.373], ["N", 0.6667, 0.6667, 0.373], ["N", 0.8333, 1.0, 0.373], ["N", 0.6667, 0.1667, 0.373], ["N", 0.8333, 0.5, 0.373], ["N", 0.0, 0.8333, 0.373], ["N", 1.0, 0.3333, 0.373], ["H", 0.3333, 1.0, 0.3506], ["H", 0.1667, 0.1667, 0.3506], ["H", 0.3333, 0.5, 0.3506], ["H", 0.5, 0.8333, 0.3506], ["H", 0.6667, 0.6667, 0.3506], ["H", 0.6667, 0.1667, 0.3506], ["H", 0.8333, 0.5, 0.3506], ["H", 0.0, 0.8333, 0.3506], ["H", 1.0, 0.3333, 0.3506], ["Ga", 0.0064, 0.4982, 0.9995], ["Ga", 0.1639, 0.8314, 0.9973], ["Ga", 0.0069, 0.0038, 0.9997], ["Ga", 0.1789, 0.333, 0.0014], ["Ga", 0.3394, 0.6675, 0.999], ["Ga", 0.3374, 0.1632, 0.0009], ["Ga", 0.5056, 0.4995, 0.0021], ["Ga", 0.6766, 0.8351, 0.9984], ["Ga", 0.5051, 0.0001, 0.9994], ["Ga", 0.6684, 0.3294, 0.0005], ["Ga", 0.836, 0.6625, 0.9995], ["Ga", 0.8386, 0.1675, 0.0], ["N", 0.171, 0.6671, 0.0129], ["N", 0.3355, 0.9954, 0.0133], ["N", 0.1736, 0.1647, 0.0152], ["N", 0.34, 0.503, 0.0146], ["N", 0.5084, 0.835, 0.013], ["N", 0.5039, 0.3316, 0.0147], ["N", 0.6724, 0.6675, 0.0138], ["N", 0.8385, 0.0009, 0.014], ["N", 0.6709, 0.1655, 0.0141], ["N", 0.8367, 0.4969, 0.0138], ["N", 0.9997, 0.8321, 0.0134], ["N", 0.0088, 0.3328, 0.0136], ["Ga", 0.1674, 0.6672, 0.0559], ["Ga", 0.3332, 0.9987, 0.0563], ["Ga", 0.1672, 0.1659, 0.0573], ["Ga", 0.3339, 0.5009, 0.0571], ["Ga", 0.5015, 0.8338, 0.0561], ["Ga", 0.5004, 0.3328, 0.0572], ["Ga", 0.6681, 0.6678, 0.0566], ["Ga", 0.8338, 0.9998, 0.0565], ["Ga", 0.667, 0.1662, 0.0568], ["Ga", 0.8338, 0.4998, 0.0566], ["Ga", 0.0002, 0.8333, 0.0562], ["Ga", 0.001, 0.3334, 0.0565], ["N", 0.0, 0.5, 0.0709], ["N", 0.1667, 0.8333, 0.0709], ["N", 0.0, 0.0, 0.0709], ["N", 0.1667, 0.3333, 0.0709], ["N", 0.3333, 0.6667, 0.0709], ["N", 0.3333, 0.1667, 0.0709], ["N", 0.5, 0.5, 0.0709], ["N", 0.6667, 0.8333, 0.0709], ["N", 0.5, 0.0, 0.0709], ["N", 0.6667, 0.3333, 0.0709], ["N", 0.8333, 0.6667, 0.0709], ["N", 0.8333, 0.1667, 0.0709], ["Ga", 0.0, 0.5, 0.1138], ["Ga", 0.1667, 0.8333, 0.1138], ["Ga", 0.0, 0.0, 0.1138], ["Ga", 0.1667, 0.3333, 0.1138], ["Ga", 0.3333, 0.6667, 0.1138], ["Ga", 0.3333, 0.1667, 0.1138], ["Ga", 0.5, 0.5, 0.1138], ["Ga", 0.6667, 0.8333, 0.1138], ["Ga", 0.5, 0.0, 0.1138], ["Ga", 0.6667, 0.3333, 0.1138], ["Ga", 0.8333, 0.6667, 0.1138], ["Ga", 0.8333, 0.1667, 0.1138], ["N", 0.1667, 0.6667, 0.1278], ["N", 0.3333, 1.0, 0.1278], ["N", 0.1667, 0.1667, 0.1278], ["N", 0.3333, 0.5, 0.1278], ["N", 0.5, 0.8333, 0.1278], ["N", 0.5, 0.3333, 0.1278], ["N", 0.6667, 0.6667, 0.1278], ["N", 0.8333, 1.0, 0.1278], ["N", 0.6667, 0.1667, 0.1278], ["N", 0.8333, 0.5, 0.1278], ["N", 0.0, 0.8333, 0.1278], ["N", 1.0, 0.3333, 0.1278], ["Ga", 0.1667, 0.6667, 0.1707], ["Ga", 0.3333, 1.0, 0.1707], ["Ga", 0.1667, 0.1667, 0.1707], ["Ga", 0.3333, 0.5, 0.1707], ["Ga", 0.5, 0.8333, 0.1707], ["Ga", 0.5, 0.3333, 0.1707], ["Ga", 0.6667, 0.6667, 0.1707], ["Ga", 0.8333, 1.0, 0.1707], ["Ga", 0.6667, 0.1667, 0.1707], ["Ga", 0.8333, 0.5, 0.1707], ["Ga", 0.0, 0.8333, 0.1707], ["Ga", 1.0, 0.3333, 0.1707], ["N", 0.0, 0.5, 0.1847], ["N", 0.1667, 0.8333, 0.1847], ["N", 0.0, 0.0, 0.1847], ["N", 0.1667, 0.3333, 0.1847], ["N", 0.3333, 0.6667, 0.1847], ["N", 0.3333, 0.1667, 0.1847], ["N", 0.5, 0.5, 0.1847], ["N", 0.6667, 0.8333, 0.1847], ["N", 0.5, 0.0, 0.1847], ["N", 0.6667, 0.3333, 0.1847], ["N", 0.8333, 0.6667, 0.1847], ["N", 0.8333, 0.1667, 0.1847], ["Ga", 0.0, 0.5, 0.2275], ["Ga", 0.1667, 0.8333, 0.2275], ["Ga", 0.0, 0.0, 0.2275], ["Ga", 0.1667, 0.3333, 0.2275], ["Ga", 0.3333, 0.6667, 0.2275], ["Ga", 0.3333, 0.1667, 0.2275], ["Ga", 0.5, 0.5, 0.2275], ["Ga", 0.6667, 0.8333, 0.2275], ["Ga", 0.5, 0.0, 0.2275], ["Ga", 0.6667, 0.3333, 0.2275], ["Ga", 0.8333, 0.6667, 0.2275], ["Ga", 0.8333, 0.1667, 0.2275], ["N", 0.1667, 0.6667, 0.2416], ["N", 0.3333, 1.0, 0.2416], ["N", 0.1667, 0.1667, 0.2416], ["N", 0.3333, 0.5, 0.2416], ["N", 0.5, 0.8333, 0.2416], ["N", 0.5, 0.3333, 0.2416], ["N", 0.6667, 0.6667, 0.2416], ["N", 0.8333, 1.0, 0.2416], ["N", 0.6667, 0.1667, 0.2416], ["N", 0.8333, 0.5, 0.2416], ["N", 0.0, 0.8333, 0.2416], ["N", 1.0, 0.3333, 0.2416], ["H", 0.3333, 1.0, 0.2639], ["H", 0.1667, 0.1667, 0.2639], ["H", 0.3333, 0.5, 0.2639], ["H", 0.5, 0.8333, 0.2639], ["H", 0.6667, 0.6667, 0.2639], ["H", 0.6667, 0.1667, 0.2639], ["H", 0.8333, 0.5, 0.2639], ["H", 0.0, 0.8333, 0.2639], ["H", 1.0, 0.3333, 0.2639], ["Ti", 0.26, 0.248, 0.7348], ["O", 0.8338, 0.6999, 0.6576], ["O", 0.0186, 0.0236, 0.9597], ["O", 0.1478, 0.7917, 0.6557], ["O", 0.5924, 0.6109, 0.7936], ["Ti", 0.7346, 0.7964, 0.6838], ["Y", 0.8495, 0.3373, 0.8687], ["O", 0.9851, 0.4793, 0.9593], ["O", 0.8324, 0.6412, 0.9583], ["O", 0.2866, 0.0745, 0.7978], ["O", 0.8086, 0.1252, 0.8496], ["O", 0.97, 0.8037, 0.887], ["Y", 0.6911, 0.0127, 0.9294], ["O", 0.7964, 0.1491, 0.7535], ["O", 0.7221, 0.943, 0.7081], ["Y", 0.1878, 0.8734, 0.8688], ["Y", 0.5707, 0.91, 0.7461], ["O", 0.2651, 0.9431, 0.7046], ["O", 0.4962, 0.3052, 0.9122], ["O", 0.4798, 0.9914, 0.6569], ["O", 0.6425, 0.1589, 0.9045], ["O", 0.7097, 0.8069, 0.7548], ["Y", 0.3114, 0.8224, 0.934], ["Y", 0.9119, 0.0235, 0.7404], ["O", 0.6717, 0.6672, 0.8959], ["Y", 0.4213, 0.1556, 0.6847], ["O", 0.3146, 0.2885, 0.6958], ["Y", 0.6637, 0.3956, 0.8095], ["O", 0.1482, 0.8294, 0.9578], ["O", 0.9449, 0.9353, 0.6936], ["O", 0.4203, 0.7391, 0.7203], ["Ti", 0.3774, 0.3509, 0.9398], ["Y", 0.9795, 0.1054, 0.8631], ["Y", 0.0336, 0.8018, 0.6946], ["O", 0.0741, 0.228, 0.7176], ["Y", 0.5561, 0.8167, 0.8586], ["O", 0.8448, 0.1658, 0.9599], ["Y", 0.2176, 0.5218, 0.8814], ["O", 0.18, 0.2724, 0.8319], ["N", 0.1288, 0.0418, 0.7491], ["Ti", 0.2742, 0.1742, 0.83], ["N", 0.5998, 0.304, 0.6576], ["Ti", 0.7039, 0.815, 0.7972], ["O", 0.7304, 0.5475, 0.8494], ["O", 0.6187, 0.2599, 0.8516], ["Ti", 0.7996, 0.7133, 0.8671], ["O", 0.6046, 0.1692, 0.7841], ["O", 0.5137, 0.0137, 0.9581], ["Ti", 0.2695, 0.9945, 0.7437], ["Ti", 0.6974, 0.2417, 0.744], ["Ti", 0.5051, 0.1169, 0.8749], ["N", 0.3557, 0.4463, 0.9101], ["Y", 0.0549, 0.5718, 0.8118], ["O", 0.3587, 0.8939, 0.7612], ["Y", 0.5049, 0.4465, 0.8733], ["O", 0.1676, 0.3578, 0.6561], ["O", 0.8901, 0.9814, 0.7913], ["N", 0.5945, 0.8955, 0.8009], ["O", 0.907, 0.6667, 0.7908], ["O", 0.2145, 0.3203, 0.962], ["Ti", 0.9137, 0.5995, 0.7545], ["O", 0.8413, 0.4673, 0.906], ["Y", 0.3642, 0.4944, 0.8095], ["Y", 0.6133, 0.5758, 0.7458], ["Y", 0.0037, 0.3784, 0.6882], ["O", 0.4475, 0.3485, 0.8259], ["Y", 0.0262, 0.211, 0.9356], ["O", 0.6704, 0.3214, 0.9592], ["Y", 0.322, 0.7848, 0.679], ["O", 0.8844, 0.178, 0.6562], ["O", 0.7051, 0.4267, 0.7578], ["O", 0.0305, 0.2952, 0.8913], ["Y", 0.5181, 0.6633, 0.9321], ["O", 0.7595, 0.8218, 0.8419], ["N", 0.4156, 0.5919, 0.8533], ["O", 0.6989, 0.8344, 0.9573], ["O", 0.5751, 0.0966, 0.7194], ["O", 0.9421, 0.4857, 0.6566], ["N", 0.3845, 0.6602, 0.6535], ["O", 0.998, 0.5013, 0.7607], ["O", 0.3387, 0.1237, 0.8627], ["Y", 0.6842, 0.0707, 0.6786], ["O", 0.1761, 0.5665, 0.7028], ["Y", 0.0532, 0.9065, 0.7976], ["O", 0.3613, 0.6816, 0.9591], ["Y", 0.7614, 0.4869, 0.68], ["O", 0.3735, 0.0237, 0.9097], ["O", 0.3713, 0.1778, 0.9605], ["Y", 0.9102, 0.8436, 0.9333], ["O", 0.0905, 0.7643, 0.7435], ["O", 0.2448, 0.5891, 0.7917], ["O", 0.0525, 0.504, 0.8543], ["O", 0.2248, 0.7224, 0.893], ["O", 0.3927, 0.1812, 0.7353], ["Ti", 0.8346, 0.4789, 0.9436], ["Y", 0.3667, 0.529, 0.6895], ["O", 0.3657, 0.42, 0.7515], ["Y", 0.7807, 0.1448, 0.8034], ["O", 0.0901, 0.0018, 0.8406], ["Y", 0.1016, 0.1512, 0.6741], ["O", 0.8858, 0.0137, 0.9078], ["O", 0.8447, 0.366, 0.8161], ["O", 0.2508, 0.1051, 0.6522], ["O", 0.6882, 0.8775, 0.6535], ["O", 0.8433, 0.6339, 0.7192], ["N", 0.6045, 0.6244, 0.6968], ["O", 0.5087, 0.4966, 0.9614], ["Ti", 0.5004, 0.1691, 0.9356], ["O", 0.4548, 0.9559, 0.8538], ["Y", 0.4088, 0.9639, 0.8062], ["Y", 0.2246, 0.6573, 0.7483], ["O", 0.5273, 0.8338, 0.906], ["O", 0.8036, 0.3353, 0.7093], ["O", 0.1756, 0.8089, 0.8222]]}, "definitions": "The barrier for holes is the channel's valence edge less the insulator's, and that for electrons is the insulator's conduction edge less the channel's. By our own rule, the glass's valence edge passes over one filled level for every 20 anions, which in oxides usually puts it 0.2 to 0.7 eV under the highest, and with nitrogen can put it further. Its conduction edge passes over up to as many empty levels that are spread over fewer than ten atoms.", "run_times": ["r²SCAN and HSE06 on the channel's crystal (4 atoms): 11 s on 16 vCPUs (Intel Xeon).", "melt, quench and vibrations of the glass with PET-MAD, 6 runs (103 atoms): 1,602 to 2,187 s each on 4 vCPUs (AMD EPYC).", "r²SCAN relaxation of the glass in the DFT code, 6 runs (103 atoms): 245 to 1,110 s each on 16 vCPUs (AMD EPYC, Intel Xeon).", "levels of the glass in the DFT code, once with HSE06 and twice with dielectric-dependent PBE0, 6 runs (103 atoms): 384 to 641 s each on 16 vCPUs (Intel Xeon).", "melt and quench of the insulator on the channel with PET-MAD, 10 runs (282 atoms): 990 to 2,743 s each on 16 vCPUs (AMD EPYC).", "r²SCAN relaxation of the stack in the DFT code, 10 runs (372 atoms): 400 to 1,207 s each on 16 vCPUs (AMD EPYC, Intel Xeon)."]}